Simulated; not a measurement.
{"formula": "C2H11N2O4P", "space_group": "P2_1/c", "property": "Bader charges", "method": {"name": "r²SCAN+rVV10, with Bader's analysis of the density", "program": "our DFT code", "known_error": "In our tests on over 100 crystals, our DFT code's and VASP's mean charges of an element differed by 0.01 e in the median, and by about 0.3 e at most, in perchlorates, where our DFT code's match a calculation with all the electrons."}, "notes": ["Sites are numbered by element in the order of the structure's list, and are given only where an element's atoms differ by 0.05 e or more.", "A Bader charge is not an oxidation state: in a salt it's usually smaller, and in an alloy it also counts how the atoms share the space.", "Our own script averages the atoms' charges, and gives any maximum of the density on a bond between two like atoms of a non-metal or metalloid to those atoms.", "The remaining notes are on the crystal's structure and ground state.", "In a crystal of molecules, the gap in r²SCAN+rVV10 was typically 35 to 45% narrower than by G₀W₀ in our tests."], "values": {"mean_charges_e": {"C": 0.32, "H": 0.37, "P": 3.86, "O": -1.53, "N": -1.21}, "charges_of_unlike_sites_e": {"H1": 0.06, "H2": 0.06, "H3": 0.07, "H4": 0.05, "H5": 0.53, "H6": 0.51, "H7": 0.51, "H8": 0.51, "H9": 0.52, "H10": 0.53, "H11": 0.66, "O1": -1.48, "O2": -1.56, "O3": -1.54, "O4": -1.54}, "mean_basin_volumes_Å3": {"C": 7.8, "H": 3.7, "P": 2.9, "O": 17.4, "N": 13.2}}, "structure": {"cell": {"a": 7.426, "b": 11.762, "c": 7.873, "beta": 109.96}, "sites": [["C", "4e", 0.0341, 0.0679, 0.2065], ["C", "4e", 0.0401, 0.6626, 0.2046], ["H", "4e", 0.0047, 0.1504, 0.4414], ["H", "4e", 0.0149, 0.2448, 0.2709], ["H", "4e", 0.0287, 0.0133, 0.7762], ["H", "4e", 0.0074, 0.5849, 0.438], ["H", "4e", 0.2929, 0.0468, 0.4226], ["H", "4e", 0.2928, 0.5084, 0.7247], ["H", "4e", 0.2989, 0.6589, 0.4218], ["H", "4e", 0.3028, 0.1347, 0.2522], ["H", "4e", 0.3053, 0.7364, 0.2397], ["H", "4e", 0.3051, 0.5908, 0.2343], ["H", "4e", 0.3361, 0.1799, 0.9971], ["P", "4e", 0.4135, 0.131, 0.7573], ["O", "4e", 0.3248, 0.1138, 0.9134], ["O", "4e", 0.3293, 0.2391, 0.6533], ["O", "4e", 0.3559, 0.0243, 0.6416], ["O", "4e", 0.3672, 0.6412, 0.6552], ["N", "4e", 0.2446, 0.0598, 0.2816], ["N", "4e", 0.2517, 0.663, 0.2808]], "relaxed_in": "r²SCAN+rVV10", "starting_structure": "a measured one from the Crystallography Open Database"}, "ground_state": {"method": "r²SCAN+rVV10", "program": "our DFT code", "energy_above_hull_meV_per_atom": 61, "magnetic_order": "none"}, "notes_on_the_results": {"notes": ["The basins leave out 4% of the cell, where the density is under 0.001 electrons per bohr³."]}, "run_times": {"this_property": ["Our DFT code, r²SCAN+rVV10 single point with Bader charges (80 atoms, 60 k-points): 54 s on 16 vCPUs (Intel Xeon)."]}}